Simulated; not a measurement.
{"property": "how strain changes a hop's barrier", "host": "bixbyite In2O3", "formula": "In2O3", "defect": "an interstitial Pt", "symbol": "Pt_i", "method": "Plane-wave PAW DFT, in a supercell of 160 sites with one k-point away from Γ, Gaussian smearing of 0.01 eV and no symmetry, at 0 K and without vibrations, dispersion or spin–orbit coupling. The starts are the lowest form and the highest saddle of the lowest path for long-range travel that a search with elastic bands had found in r²SCAN, without strain and with an older build. r²SCAN relaxed the atoms to 0.005 eV/Å without strain, and to 0.01 at each strain of the series. The saddle, to twice those forces, came from a minimum-mode search that tested its curvature and order once but not its ends, and was mostly followed by relaxations across that mode and our own Newton steps along it. HSE06 and PBEsol each moved the atoms again, without strain. Each method has its own lattice and elastic constants, and its cutoff's middle is 570 eV in r²SCAN, 510 eV in HSE06 and 510 eV in PBEsol. Each relaxed cell was searched for lower electronic states. A strained one starts from the unstrained structure and magnetic order, so another form may come lower under strain. Dipoles come from the stress less the perfect supercell's, averaged over the defect's own symmetry. Charged formation energies have Kumagai and Oba's correction, with r²SCAN's static permittivity and its slope in the strain. Their dipoles take the band edge's own slope, in place of the program's estimated offset. A barrier is a plain difference of energies.", "known_error": "This kind missed its check against measurements. The main methods missed five measured migration volumes, all small, by 93% of their mean size on average. Only one was in a host with a gap, germanium, where r²SCAN has the right sign but over twice the size. No saddle's anisotropy was checked. A migration volume can depend on the supercell's size, mostly in oxides and Ge. In r²SCAN a larger supercell changed 13 of 77 migration volumes by over 10% and 0.5 Å³, with a median of 19% among those. Ten of them were among the 32 in oxides, and two among the five in Ge.", "definitions": "Strain and stress are positive in tension. The conventional cell's a lies along x and its b in the plane of x and y, and tensors are listed as xx, yy, zz, yz, xz and xy. The elastic dipole is minus the formation energy's slope in the strain, with the atoms' chemical potentials fixed. The relaxation volume is that energy's slope in the pressure, where 1 Å³ is 6.24 meV/GPa. It's the crystal's change of volume at a fixed number of sites. An atom's listed neighbours are only its nearest, and may leave out bonds that are over about a tenth longer. A charged defect's values depend on where its electrons go, and have the Fermi level tied to the valence band's top unless they name the conduction band. Where a strain splits either edge, dipoles and slopes take its mean. The barrier is the saddle's energy over the lowest form's, which needn't lie beside it, and leaves out the defect's formation. The migration dipole is the saddle's less the mean over the lowest form's orientations, and a positive migration volume means that pressure raises the barrier. Under biaxial strain the crystal is a film on the named plane with a free face, and under uniaxial stress a bar along the named direction with free sides, both by linear elasticity. Slopes are for the printed orientation under each equivalent plane or direction. The series takes at each sign the one that lowers the energy most, as if the defect could turn, and does so for the form and the saddle separately, so it gives the easiest copy of this hop, which needn't be enough for long-range travel. The barrier's slopes hold only while a strain splits the lowest form's orientations by less than kT.", "notes": ["In the search its energy depended noticeably on the supercell's size.", "This charge needn't be the stable one at a given Fermi level.", "The series changes the barrier by more than the margin at which the search met another saddle on this path and another form. No such rival was strained, so at the larger strains this needn't be the barrier to travel."], "host_crystal": {"space_group": "Ia-3", "a_b_c_Å": {"r²SCAN": [10.157, 10.157, 10.157], "HSE06": [10.139, 10.139, 10.139], "PBEsol": [10.161, 10.161, 10.161]}, "volume_per_atom_Å3": {"r²SCAN": 13.1, "HSE06": 13.03, "PBEsol": 13.11}, "bulk_modulus_GPa": {"r²SCAN": 169, "HSE06": 171, "PBEsol": 159}, "elastic_constants_in_r²SCAN_GPa": {"C11": 254, "C12": 127, "C44": 65}, "band_gap_eV": {"r²SCAN": 1.67, "HSE06": 2.64, "PBEsol": 1.04}, "gap_under_pressure_meV_per_GPa": {"r²SCAN": 33.7, "HSE06": 37.1, "PBEsol": 33.1}}, "lowest_form": {"charge": 2, "net_spin_μB": 0, "structure_in_r²SCAN": {"point_group_within_0.1_Å": "1", "in_words": "One Pt lies between the sites, with 4 O at 2.05 to 2.17 Å and 4 In at 2.59 to 2.75 Å. The host's other largest moves are In by 0.46 Å, O by 0.39 Å, O by 0.34 Å and In by 0.32 Å.", "nearest_atoms_Å": ["Pt 0.00 0.00 0.00", "O -2.04 0.17 -0.04", "O -0.20 0.08 -2.08", "O 0.14 0.14 2.10", "O 2.16 -0.20 0.04", "O 0.44 -2.52 -0.06", "In -1.19 1.97 -1.19", "In -1.38 -1.53 1.63", "In 1.52 -1.48 -1.62", "In 1.77 1.53 1.45"]}, "Bader_charges_and_volumes_in_r²SCAN": "Pt +0.70 e and 15.4 Å³; the perfect host's In +1.96 e and 12.3 Å³; the perfect host's O -1.30 e and 13.6 Å³", "elastic_dipole_eV": {"r²SCAN": [9.4, 29.8, 11.4, 1.4, -2.6, -0.2], "HSE06": [9.0, 29.8, 11.2, 1.4, -2.8, -0.3], "PBEsol": [9.0, 28.1, 10.7, 1.2, -2.3, 0.1]}, "relaxation_volume_Å3": {"r²SCAN": 16.0, "HSE06": 15.6, "PBEsol": 16.0}, "relaxation_volume_with_the_Fermi_level_at_the_conduction_band_Å3": {"r²SCAN": 26.8, "HSE06": 27.5, "PBEsol": 26.6}}, "saddle": {"charge": 2, "net_spin_μB": 0, "structure_in_r²SCAN": {"point_group_within_0.1_Å": "2", "in_words": "One Pt lies between the sites, with 2 O at 1.95 Å, 2 O at 2.25 to 2.26 Å and 5 In at 2.69 to 2.75 Å. The host's other largest moves are O by 0.39 Å, O by 0.39 Å, O by 0.35 Å and O by 0.35 Å.", "nearest_atoms_Å": ["Pt 0.00 0.00 0.00", "O 1.35 1.18 -0.76", "O 1.35 -1.19 0.74", "O -1.40 -1.36 1.12", "O -1.40 1.36 -1.13", "O -1.35 -1.37 -1.69", "O -1.35 1.38 1.68", "In -2.69 0.00 -0.01", "In -0.26 2.73 0.14", "In -0.26 -2.73 -0.15", "In -0.33 -0.17 2.73", "In -0.33 0.18 -2.73"]}, "Bader_charges_and_volumes_in_r²SCAN": "Pt +0.64 e and 15.5 Å³", "elastic_dipole_eV": {"r²SCAN": [27.8, 24.3, 22.1, 8.0, 0.0, 0.0], "HSE06": [28.8, 25.1, 23.2, 7.9, 0.0, 0.0], "PBEsol": [26.4, 23.0, 21.2, 7.5, 0.0, 0.0]}, "relaxation_volume_Å3": {"r²SCAN": 23.5, "HSE06": 24.1, "PBEsol": 23.7}, "relaxation_volume_with_the_Fermi_level_at_the_conduction_band_Å3": {"r²SCAN": 34.3, "HSE06": 36.0, "PBEsol": 34.3}}, "hop": {"largest_moves_between_its_ends": "Pt by (0.0, 0.2, -1.3) Å", "barrier_eV": {"r²SCAN": 1.35, "HSE06": 1.26, "PBEsol": 1.29}, "migration_dipole_eV": {"r²SCAN": [11.0, 7.5, 5.2, 8.0, 0.0, 0.0], "HSE06": [12.2, 8.4, 6.5, 7.9, 0.0, 0.0], "PBEsol": [10.5, 7.1, 5.2, 7.5, 0.0, 0.0]}, "migration_volume_Å3": {"r²SCAN": 7.5, "HSE06": 8.5, "PBEsol": 7.6}, "slopes_of_the_barrier": {"meV_per_%_of_biaxial_strain": {"(0 0 1)": {"r²SCAN": -133, "HSE06": -142, "PBEsol": -123}, "(0 1 0)": {"r²SCAN": -87, "HSE06": -105, "PBEsol": -86}, "(1 0 0)": {"r²SCAN": -17, "HSE06": -30, "PBEsol": -18}}, "meV_per_%_of_strain_under_uniaxial_stress": {"[1 1 0], [1 -1 0]": {"r²SCAN": -45, "HSE06": -48, "PBEsol": -41}, "[1 0 -1], [1 0 1]": {"r²SCAN": -30, "HSE06": -35, "PBEsol": -29}, "[0 1 -1]": {"r²SCAN": 100, "HSE06": 95, "PBEsol": 93}, "[0 1 1]": {"r²SCAN": -112, "HSE06": -115, "PBEsol": -105}}}, "classical_rates_with_an_assumed_prefactor_of_1e13_per_s": {"at_400_°C": {"log10_of_hops_per_s": {"r²SCAN": 2.9, "HSE06": 3.5, "PBEsol": 3.3}, "factor_at_1_GPa_of_pressure": {"r²SCAN": 0.45, "HSE06": 0.4, "PBEsol": 0.44}, "range_of_the_methods_in_decades": 0.7}}}, "agreement_of_the_methods": "Each of the defect's volumes and slopes has 3 methods. Of the 12 that aren't close to zero, they agree on every sign, and their range is a median 10% of the largest size.", "series_in_r²SCAN": {"hydrostatic_pressure": {"volume_change_%": [-1.5, 0.0, 1.5], "pressure_GPa": [2.63, 0.0, -2.44], "lowest_form": {"mean_distance_from_Pt_to_its_4_nearest_O_Å": [2.099, 2.104, 2.108]}, "saddle": {"mean_distance_from_Pt_to_its_2_nearest_O_Å": [1.946, 1.952, 1.958]}, "barrier_eV": [1.471, 1.354, 1.233]}, "biaxial_strain_on_(0 0 1)_unless_another_is_named": {"strain_%": [-2.0, -1.0, 0.0, 1.0, 2.0], "stress_GPa": [-5.35, -2.6, 0.0, 2.47, 4.81], "volume_change_per_unit_strain": 1.0, "lowest_form": {"plane": ["(0 1 0)", "(0 1 0)", null, "(1 0 0)", "(1 0 0)"], "mean_distance_from_Pt_to_its_4_nearest_O_Å": [2.084, 2.094, 2.104, 2.102, 2.099]}, "saddle": {"plane": ["(1 0 0)", "(1 0 0)", null, "(0 0 1)", "(0 0 1)"], "mean_distance_from_Pt_to_its_2_nearest_O_Å": [1.942, 1.947, 1.952, 1.959, 1.965]}, "barrier_eV": [1.872, 1.621, 1.354, 1.361, 1.355]}, "uniaxial_stress_along_[1 1 0]_unless_another_is_named": {"strain_%": [-1.0, 0.0, 1.0], "stress_GPa": [-1.76, 0.0, 1.7], "volume_change_per_unit_strain": 0.34, "lowest_form": {"direction": ["[1 0 1]", null, "[0 1 1]"], "mean_distance_from_Pt_to_its_4_nearest_O_Å": [2.099, 2.104, 2.103]}, "saddle": {"direction": ["[0 1 -1]", null, "[0 1 1]"], "mean_distance_from_Pt_to_its_2_nearest_O_Å": [1.95, 1.952, 1.953]}, "barrier_eV": [1.377, 1.354, 1.31]}}, "run_times": ["r²SCAN relaxation and search for lower states of the perfect supercell, in the DFT code (160 atoms): 91 s on 16 vCPUs (AMD EPYC).", "r²SCAN relaxation and search for lower states, in the DFT code (161 atoms): 459 s on 16 vCPUs (Intel Xeon).", "r²SCAN relaxations and searches for lower states under strain of the perfect supercell, in the DFT code, 7 runs (160 atoms): 135 to 301 s each on 16 vCPUs (AMD EPYC).", "r²SCAN relaxations and searches for lower states under strain, in the DFT code (161 atoms): 1,105 s on 16 vCPUs (AMD EPYC).", "r²SCAN saddle search and search for lower states, in the DFT code (161 atoms): 761 s on 16 vCPUs (AMD EPYC).", "r²SCAN saddle searches and searches for lower states under strain, in the DFT code (161 atoms): 1,170 s on 16 vCPUs (AMD EPYC).", "HSE06 relaxation and search for lower states of the perfect supercell, in the DFT code (160 atoms): 33 s on one H200.", "HSE06 relaxation and search for lower states, in the DFT code (161 atoms): 41 s on one H100.", "HSE06 saddle search and search for lower states, in the DFT code (161 atoms): 41 s on one H100.", "PBEsol relaxation and search for lower states of the perfect supercell, in the DFT code (160 atoms): 94 s on 8 vCPUs (AMD EPYC).", "PBEsol relaxation and search for lower states, in the DFT code (161 atoms): 282 s on 8 vCPUs (Intel Xeon).", "PBEsol saddle search and search for lower states, in the DFT code (161 atoms): 427 s on 8 vCPUs (Intel Xeon)."]}